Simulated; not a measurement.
{"formula": "Y4Zr3O12", "space_group": "P-1", "property": "doping limits", "method": {"name": "r²SCAN supercells of the charged native defects, at one k-point, corrected for their size, and set against HSE06's band edges", "program": "VASP 6.6.1, with our DFT code for the band edges and the permittivity, and pydefect 0.10.1 for the correction", "known_error": "Where two crystals' limits differed by 0.75 eV or more, the one with the lower value had reached the higher measured carrier density in 26 of 26 p-type pairs, mostly against three oxides, and 36 of 47 n-type ones, and in wide gaps the limits can be too hopeful by 0.7 eV or more."}, "notes": ["The limits are from vacancies of Y, Zr and O; interstitial Y, Zr and O; the antisites O on Y, O on Zr, Y on O, Zr on O, Zr on Y and Y on Zr. Of the sites of O, only three were calculated. Net charges are in brackets, with any spin. With its electrons paired, each is taken at its usual charges, or, if it has none, at growing charges of both signs, up to one that is too great for it, and beyond 4 only as far as its ions' full charges lead. Unpaired electrons are tried where one of those states has a level for them. A listed state needn't be the defect's stable one anywhere in the gap, and at a high charge may include carriers that the host traps beside it. The supercell has 76 atoms, and its images lie 9.7 Å apart. There, at one mean-value k-point, away from Γ, VASP relaxed 123 defect structures with PBEsol, and then, with r²SCAN, each defect's best at each charge that it held. A relaxation stops, often at its first step in the second functional, once it is predicted to gain under 4 meV more in the first or 8 meV in the second, and that gain is counted. One that runs out of steps may have up to 50 meV left. The size correction (after Kumagai and Oba) uses a static permittivity of 17 to 22 by axis.", "A limit is the Fermi level at which the first of these native defects costs nothing, and says nothing of whether a dopant dissolves or is shallow.", "Aligned by the mean electrostatic potential, HSE06's valence-band top lies 0.75 eV below r²SCAN's, and its conduction-band bottom 0.37 eV above r²SCAN's, whose gap is 4.70 eV with the supercell's settings. HSE06 can make a gap this wide too narrow, and both limits too hopeful. In our tests the limits were up to 0.7 eV too hopeful in main-group oxides and nitrides, and the gaps fell shortest in salts, while those of titanates and a tantalate were about right. The chemical potentials are bounded by the crystal's competing phases, calculated in our DFT code with r²SCAN at 0 K, and by O₂ at 1000 K and 1 bar, with free energies from CODATA and the NIST-JANAF tables. Any lower form of its own formula is ignored.", "The remaining notes are on the crystal's structure and ground state.", "The gap in r²SCAN is typically 20 to 30% too narrow, by our tests."], "values": {"host_band_gap_eV": 5.83, "p_type_limit_above_valence_band_eV": 1.79, "n_type_limit_below_conduction_band_eV": 1.0, "growth_for_these_limits": "the best for each doping"}, "structure": {"cell": {"a": 6.318, "b": 6.37, "c": 6.552, "alpha": 99.88, "beta": 98.48, "gamma": 99.61}, "sites": [["Y", "2i", 0.3027, 0.1345, 0.6097], ["Y", "2i", 0.3871, 0.6996, 0.8659], ["Zr", "1a", 0, 0, 0], ["Zr", "2i", 0.1518, 0.6025, 0.3301], ["O", "2i", 0.0224, 0.6788, 0.8823], ["O", "2i", 0.0787, 0.9126, 0.3046], ["O", "2i", 0.1716, 0.4303, 0.5746], ["O", "2i", 0.3138, 0.0662, 0.9406], ["O", "2i", 0.4114, 0.8115, 0.5657], ["O", "2i", 0.4137, 0.5837, 0.1795]], "relaxed_in": "r²SCAN", "starting_structure": "a calculated one from the Materials Project"}, "ground_state": {"method": "r²SCAN", "program": "our DFT code", "energy_above_hull_meV_per_atom": 0, "magnetic_order": "none"}, "notes_on_the_results": {"notes": ["p-type limit: 1.79 eV, counted from the valence-band top into the gap. With the Fermi level there, Zr on Y (+) costs nothing. This is in the growth that favours p-type doping most, with chemical potentials, counted from the elements at 0 K, of −8.03 eV for Y, −9.24 eV for Zr and −1.10 eV for O, in equilibrium with O₂ gas at 1000 K and 1 bar and solid Y₂O₃ from the Materials Project.", "In that growth, with the Fermi level at the valence-band top, the formation energies, in the order in which the donors would pin it, are −1.79 eV for Zr on Y (+), −2.51 eV for the O vacancy (2+), −3.14 eV for interstitial Zr (4+), −2.96 eV for Zr on O (6+), −1.15 eV for interstitial Y (3+), −1.44 eV for Y on O (5+), −0.46 eV for Zr on O (5+, spin 1/2), 0.48 eV for interstitial Zr (3+, spin 1/2), 1.65 eV for Y on O (4+, spin 1/2), 3.19 eV for Zr on O (4+), 3.43 eV for O on Zr (4+), 3.71 eV for O on Zr (3+, spin 1/2), 1.34 eV for the O vacancy (+, spin 1/2), 3.08 eV for interstitial Y (2+, spin 1/2), 4.87 eV for Y on O (3+), 6.41 eV for Zr on O (3+, spin 1/2), 4.90 eV for O on Zr (2+, spin 1), 5.35 eV for O on Y (2+, spin 1/2), 8.88 eV for Y on O (2+, spin 1/2), 10.08 eV for Zr on O (2+, spin 1), 6.00 eV for O on Y (+, spin 1), 6.18 eV for O on Zr (+, spin 1/2), 13.39 eV for Y on O (+, spin 1) and 14.32 eV for Zr on O (+, spin 1/2). For a lower form of Zr on O (6+) there is only a rough estimate from PBEsol, by which it would pin the Fermi level later. Zr on Y (+) has 7 O at 2.10 to 2.31 Å, where Y had 7 O at 2.22 to 2.44 Å.", "n-type limit: 1.00 eV, counted from the conduction-band bottom into the gap. With the Fermi level there, Y on Zr (−) costs nothing. This is in the growth that favours n-type doping most, with chemical potentials, counted from the elements at 0 K, of −1.53 eV for Y, −0.31 eV for Zr and −5.50 eV for O, in equilibrium with solid Y₂Zr₄O₁₁ from our own calculations and solid ZrO (structure by analogy). The limit depends on how stable solid Y₂Zr₄O₁₁ and solid ZrO really are, for which only a predicted structure was used.", "In that growth, with the Fermi level at the conduction-band bottom, the formation energies, in the order in which the acceptors would pin it, are −1.00 eV for Y on Zr (−), −1.48 eV for interstitial O (2−), −0.51 eV for O on Y (5−), −0.23 eV for the Y vacancy (3−), −0.27 eV for the Zr vacancy (4−), −0.22 eV for O on Zr (6−), 3.18 eV for O on Zr (5−, spin 1/2), 3.28 eV for Zr on O (5−, spin 1/2), 3.23 eV for O on Y (4−, spin 1/2), 3.48 eV for Zr on O (4−), 3.60 eV for the Zr vacancy (3−, spin 1/2), 5.97 eV for O on Zr (4−), 4.09 eV for the Y vacancy (2−, spin 1/2), 6.22 eV for O on Y (3−), 6.52 eV for Y on O (3−), 4.48 eV for Zr on O (2−), 3.01 eV for interstitial O (−, spin 1/2), 9.13 eV for O on Zr (3−, spin 1/2), 6.47 eV for Y on O (2−, spin 1/2), 5.00 eV for Zr on O (−, spin 1/2), 10.08 eV for O on Y (2−, spin 1/2), 12.76 eV for O on Zr (2−), 6.73 eV for Y on O (−), 13.86 eV for O on Y (−) and 16.44 eV for O on Zr (−, spin 1/2). Where a defect costs more at a greater charge, by these energies it never takes that charge with the Fermi level in the gap. Y on Zr (−) has 6 O at 2.19 to 2.31 Å, where Zr had 6 O at 2.06 to 2.21 Å.", "O on Y (3+) is left out, since it doesn't hold that charge here, and takes electrons from the valence band or from distant atoms. Zr on O (3−) is left out, since it doesn't hold that charge here, and gives electrons to the conduction band or to distant atoms. Whether a defect holds a charge was tested only in PBEsol or r²SCAN, so a state that is left out might be held with the Fermi level between r²SCAN's band edge and HSE06's."]}, "run_times": {"this_property": ["Our DFT code, r²SCAN single point (19 atoms, 48 k-points): 14 s on 4 vCPUs (Intel Xeon).", "Our DFT code, HSE06 single point with band energies (19 atoms, 3×3×3 k-mesh, bands at 8 k-points): 1.9 min on 16 vCPUs (Intel Xeon).", "Our DFT code, r²SCAN single point with band energies (19 atoms, 100 k-points, bands at 4 k-points): 33 s on 4 vCPUs (Intel Xeon Platinum 8488C).", "Our DFT code, r²SCAN DFPT Γ-point phonons, permittivity and Born charges with their ground state (19 atoms, 48 k-points, further k-points of its own for the field's response): 32 s on 16 vCPUs (AMD EPYC).", "pydefect, finite-size charge corrections, 178 runs: 2 to 4 s each on 4 vCPUs, summing to 8.8 min.", "Its runs, timed or not, include those on the perfect crystal, and any on an element, but not those behind its hull of competing phases."]}}